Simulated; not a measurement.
{"material": "amorphous ZrO₂ on InP", "family": "amorphous insulators on silicon, germanium and other cubic channels", "design": {"channel": "InP", "host": "Zr", "guest": null, "share": 0.3, "nitrogen": 0}, "what": "one periodic stack of amorphous ZrO₂ and InP(001), with two interfaces", "formula": "In48Zr46O104P40", "method": "A stack is periodic, with two abrupt interfaces on InP(001), and has no native oxide, interlayer, hydrogen or fixed charge. Both of the channel's faces end in In. The insulator has just enough extra anions to take the electrons of the faces' cut bonds. The insulator was melted and quenched between the faces by the learned potential PET-MAD, with every mass set to 25 u, under restraints that keep the channel whole, its back bonds free of anions, the anions apart and the film unpolarised. Then r²SCAN relaxed it for up to about eight steps at one k-point, with the channel's inner planes held, and lined up the two sides by the potentials at their atoms. The insulator's edges are medians over 6 cells of the glass alone, which PET-MAD quenched and r²SCAN relaxed. They are from PBE0 with 1/ε∞ of exact exchange, in one snapshot of PET-MAD's zero-point and 300 K vibrations. The channel's edges are HSE06's at r²SCAN's lattice, with the valence edge raised as spin–orbit coupling raises r²SCAN's. The code is our DFT code, but for the channel's lattice and spin–orbit shift and the glass's ε∞, which are VASP's.", "check_against_measurements": {"summary": "This method failed its check, against internal photoemission from one group on 12 channels and photoemission from seven groups on silicon. Between channels, a change in the insulator's conduction edge over the channel's valence edge was 0.68 eV off (root mean square), where 0.5 was allowed and predicting no change gives 0.70. A change of insulator was 0.69 eV off for electrons, against 0.64, and 0.87 for holes, against 0.92. Without silica, both were about twice as far off as predicting no change. Against internal photoemission, the conduction edges of insulators other than silica lay 0.5 eV too low on silicon, on average, and 0.5 eV too high on germanium. Barriers for holes were 0.7 eV too high on average, and Al₂O₃'s and HfO₂'s on silicon 0.9 to 2.3 eV too high. Nine of the alloy channels weren't compared, SiGe among them. The channel's gap, which the barrier for electrons subtracts, is unchecked, as are the density, the permittivity and the bonds.", "properties": {}}, "caveats": ["The potential feels no long-range field, and it sets where the ions near the interface end up, and so the interface's dipole. Melting eight pairs again in r²SCAN moved their mean barriers by up to 0.7 eV, and the standard errors leave that out.", "A stack has a gap if r²SCAN gives it over 0.3 eV at its one k-point. The others are averaged in, and the mean is unsound if they are the majority.", "By our own rule, a cell is partly crystallised if its cations' strongest Bragg peak is over half a perfect crystal's. Glassy ones have 0.15 to 0.4 of it, and some lie between.", "The hybrid's gaps of these glasses can miss those of real films by about 2 eV either way. Silica's is 9.9 eV against a measured 8.9 (Afanas'ev and Stesmans, 2000)."], "this_stack": {"electron_barrier_ev": 2.175, "hole_barrier_ev": 1.943, "r2scan_gap_at_one_k_point_ev": 1.818}, "mean_of_all_stacks": {"electron_barrier_ev": 2.071, "hole_barrier_ev": 2.048, "percent_with_a_gap": 100.0}, "partly_crystallised": false, "strongest_bragg_peak_of_the_cations": 0.307, "mean_atom_of_the_channel_faces": {"bonds_to_insulator_anions": 2.25, "bonds_to_insulator_cations": 0.062, "bonds_along_the_face": 0.0, "share_with_under_four_bonds": 0.0}, "largest_force_left_ev_angstrom": 0.083, "quench_ps": 13.8, "structure_from_learned_potential": {"lattice_angstrom": [[11.81, 0.0, 0.0], [0.0, 11.81, 0.0], [0.0, 0.0, 31.226]], "sites_fractional": [["In", 0.0443, 0.0295, 0.4661], ["In", 0.2638, 0.2306, 0.4841], ["In", 0.0245, 0.5009, 0.4789], ["In", 0.2764, 0.7384, 0.4742], ["In", 0.5, 0.9794, 0.4758], ["In", 0.7864, 0.2902, 0.4761], ["In", 0.5197, 0.5195, 0.4741], ["In", 0.7565, 0.7329, 0.4711], ["P", 0.1378, 0.3629, 0.4307], ["P", 0.3855, 0.1214, 0.43], ["P", 0.1422, 0.8708, 0.428], ["P", 0.3902, 0.6252, 0.421], ["P", 0.6301, 0.3777, 0.4257], ["P", 0.8804, 0.1328, 0.4291], ["P", 0.6344, 0.8694, 0.4265], ["P", 0.8967, 0.6242, 0.4264], ["In", 0.0066, 0.257, 0.3791], ["In", 0.2571, 0.0039, 0.3791], ["In", 0.0066, 0.7558, 0.3788], ["In", 0.2501, 0.4973, 0.3806], ["In", 0.5032, 0.2532, 0.3796], ["In", 0.7538, 0.0041, 0.3796], ["In", 0.507, 0.7553, 0.3763], ["In", 0.7566, 0.5057, 0.3796], ["P", 0.125, 0.125, 0.3309], ["P", 0.375, 0.375, 0.3309], ["P", 0.125, 0.625, 0.3309], ["P", 0.375, 0.875, 0.3309], ["P", 0.625, 0.125, 0.3309], ["P", 0.875, 0.375, 0.3309], ["P", 0.625, 0.625, 0.3309], ["P", 0.875, 0.875, 0.3309], ["In", 0.0, 0.0, 0.2837], ["In", 0.25, 0.25, 0.2837], ["In", 0.0, 0.5, 0.2837], ["In", 0.25, 0.75, 0.2837], ["In", 0.5, 0.0, 0.2837], ["In", 0.75, 0.25, 0.2837], ["In", 0.5, 0.5, 0.2837], ["In", 0.75, 0.75, 0.2837], ["P", 0.125, 0.375, 0.2364], ["P", 0.375, 0.125, 0.2364], ["P", 0.125, 0.875, 0.2364], ["P", 0.375, 0.625, 0.2364], ["P", 0.625, 0.375, 0.2364], ["P", 0.875, 0.125, 0.2364], ["P", 0.625, 0.875, 0.2364], ["P", 0.875, 0.625, 0.2364], ["In", 0.0, 0.25, 0.1891], ["In", 0.25, 0.0, 0.1891], ["In", 0.0, 0.75, 0.1891], ["In", 0.25, 0.5, 0.1891], ["In", 0.5, 0.25, 0.1891], ["In", 0.75, 0.0, 0.1891], ["In", 0.5, 0.75, 0.1891], ["In", 0.75, 0.5, 0.1891], ["P", 0.125, 0.125, 0.1418], ["P", 0.375, 0.375, 0.1418], ["P", 0.125, 0.625, 0.1418], ["P", 0.375, 0.875, 0.1418], ["P", 0.625, 0.125, 0.1418], ["P", 0.875, 0.375, 0.1418], ["P", 0.625, 0.625, 0.1418], ["P", 0.875, 0.875, 0.1418], ["In", 0.004, 0.9956, 0.0951], ["In", 0.254, 0.2485, 0.0946], ["In", 0.0087, 0.4944, 0.0961], ["In", 0.2466, 0.7521, 0.0938], ["In", 0.5033, 0.9968, 0.0939], ["In", 0.748, 0.2522, 0.0957], ["In", 0.4991, 0.5024, 0.0944], ["In", 0.7499, 0.7507, 0.0934], ["P", 0.1324, 0.3716, 0.0452], ["P", 0.3857, 0.1325, 0.0466], ["P", 0.121, 0.8747, 0.0439], ["P", 0.3727, 0.6265, 0.0465], ["P", 0.6268, 0.3789, 0.0487], ["P", 0.8806, 0.1265, 0.0502], ["P", 0.6231, 0.8712, 0.0425], ["P", 0.8934, 0.6314, 0.0531], ["In", 0.9896, 0.2577, 0.0022], ["In", 0.2678, 0.9947, 0.0061], ["In", 0.9965, 0.7437, 0.9952], ["In", 0.2321, 0.5195, 0.9997], ["In", 0.5123, 0.2535, 0.9977], ["In", 0.7348, 0.0266, 0.0057], ["In", 0.4871, 0.7493, 0.9947], ["In", 0.7799, 0.4906, 0.0113], ["O", 0.5493, 0.9041, 0.5919], ["O", 0.6579, 0.1694, 0.9795], ["O", 0.7776, 0.2791, 0.7285], ["Zr", 0.5849, 0.2303, 0.6529], ["Zr", 0.6437, 0.6441, 0.791], ["O", 0.912, 0.1484, 0.6719], ["Zr", 0.4173, 0.2399, 0.8931], ["O", 0.6102, 0.8397, 0.6844], ["O", 0.8603, 0.4381, 0.4945], ["O", 0.4511, 0.3334, 0.9455], ["Zr", 0.2986, 0.8823, 0.9138], ["Zr", 0.8955, 0.7869, 0.5833], ["Zr", 0.3399, 0.9789, 0.8159], ["O", 0.1311, 0.0267, 0.6404], ["O", 0.8693, 0.6192, 0.5619], ["O", 0.6507, 0.0642, 0.6817], ["Zr", 0.0694, 0.8574, 0.8485], ["O", 0.7468, 0.3053, 0.6488], ["O", 0.2086, 0.9884, 0.8618], ["O", 0.019, 0.2267, 0.9368], ["Zr", 0.7067, 0.3981, 0.8625], ["O", 0.2271, 0.3027, 0.795], ["O", 0.6921, 0.8199, 0.802], ["O", 0.771, 0.7843, 0.6297], ["O", 0.5185, 0.6523, 0.9408], ["O", 0.3719, 0.8751, 0.974], ["O", 0.0152, 0.1689, 0.5954], ["O", 0.0523, 0.1829, 0.8414], ["O", 0.4596, 0.6846, 0.6168], ["O", 0.2383, 0.0687, 0.7761], ["O", 0.5843, 0.2564, 0.8655], ["O", 0.7099, 0.6262, 0.9809], ["O", 0.7637, 0.571, 0.8257], ["O", 0.1782, 0.5993, 0.4929], ["O", 0.1649, 0.5559, 0.6096], ["O", 0.059, 0.8662, 0.5819], ["Zr", 0.6702, 0.9387, 0.6309], ["O", 0.2395, 0.242, 0.8883], ["Zr", 0.1684, 0.7444, 0.6128], ["O", 0.5318, 0.3118, 0.5979], ["O", 0.5014, 0.1119, 0.9222], ["O", 0.424, 0.1324, 0.8295], ["O", 0.3021, 0.5282, 0.7688], ["O", 0.4583, 0.3119, 0.7649], ["O", 0.3709, 0.5496, 0.6779], ["O", 0.2669, 0.3411, 0.5357], ["O", 0.5658, 0.5106, 0.7714], ["Zr", 0.6028, 0.2051, 0.5486], ["O", 0.0441, 0.6743, 0.8594], ["Zr", 0.5449, 0.9691, 0.7297], ["O", 0.2869, 0.3626, 0.7138], ["O", 0.4342, 0.1485, 0.6386], ["O", 0.6715, 0.1322, 0.6037], ["Zr", 0.5089, 0.5025, 0.6279], ["Zr", 0.4177, 0.7341, 0.6809], ["O", 0.8131, 0.8303, 0.5236], ["Zr", 0.8387, 0.8989, 0.9028], ["O", 0.6561, 0.3527, 0.5234], ["O", 0.9541, 0.6887, 0.7784], ["O", 0.4555, 0.1107, 0.7398], ["Zr", 0.8034, 0.0989, 0.7194], ["Zr", 0.3126, 0.0268, 0.6463], ["O", 0.3024, 0.8841, 0.6042], ["Zr", 0.4168, 0.7998, 0.5712], ["O", 0.2534, 0.8109, 0.813], ["Zr", 0.2177, 0.3932, 0.8505], ["Zr", 0.6651, 0.1387, 0.9122], ["O", 0.9009, 0.1382, 0.7735], ["O", 0.6882, 0.7892, 0.8942], ["O", 0.8179, 0.9625, 0.5924], ["Zr", 0.1128, 0.1157, 0.899], ["O", 0.8127, 0.5068, 0.9076], ["Zr", 0.1659, 0.6342, 0.906], ["Zr", 0.2365, 0.454, 0.6564], ["O", 0.3561, 0.4428, 0.6028], ["O", 0.7504, 0.6967, 0.7411], ["O", 0.2148, 0.0322, 0.9444], ["O", 0.327, 0.7122, 0.9089], ["O", 0.1609, 0.1017, 0.5087], ["Zr", 0.5871, 0.8744, 0.8489], ["O", 0.2736, 0.5723, 0.8542], ["O", 0.4044, 0.8477, 0.5068], ["Zr", 0.136, 0.4147, 0.7503], ["Zr", 0.3518, 0.2604, 0.5862], ["O", 0.0955, 0.48, 0.8084], ["O", 0.9396, 0.4212, 0.7511], ["O", 0.6459, 0.5311, 0.5949], ["Zr", 0.8606, 0.3005, 0.7855], ["O", 0.7832, 0.0227, 0.9419], ["O", 0.0897, 0.2369, 0.7334], ["O", 0.0821, 0.4554, 0.894], ["Zr", 0.2527, 0.5197, 0.5465], ["O", 0.4078, 0.9213, 0.689], ["O", 0.9804, 0.3539, 0.6445], ["Zr", 0.6878, 0.6298, 0.9204], ["O", 0.0003, 0.6856, 0.62], ["Zr", 0.857, 0.8273, 0.7777], ["O", 0.1422, 0.8103, 0.9084], ["Zr", 0.9331, 0.3778, 0.9116], ["Zr", 0.0713, 0.1093, 0.7862], ["Zr", 0.3483, 0.6736, 0.8001], ["O", 0.4402, 0.1891, 0.5348], ["O", 0.2654, 0.1076, 0.5858], ["O", 0.1117, 0.628, 0.9698], ["O", 0.5913, 0.5065, 0.8881], ["O", 0.502, 0.689, 0.8335], ["Zr", 0.3127, 0.2099, 0.7453], ["O", 0.9003, 0.3961, 0.977], ["O", 0.6995, 0.3153, 0.8045], ["Zr", 0.5577, 0.2008, 0.7953], ["O", 0.2481, 0.1322, 0.6919], ["Zr", 0.7442, 0.5, 0.5443], ["O", 0.8036, 0.1863, 0.5406], ["O", 0.6591, 0.0839, 0.766], ["O", 0.8931, 0.7948, 0.9465], ["O", 0.4266, 0.9127, 0.8715], ["Zr", 0.0909, 0.1858, 0.6624], ["O", 0.8902, 0.3931, 0.8421], ["O", 0.6821, 0.006, 0.8679], ["O", 0.8553, 0.3973, 0.581], ["O", 0.2084, 0.2949, 0.6329], ["O", 0.9671, 0.0103, 0.5257], ["O", 0.2684, 0.7015, 0.5618], ["O", 0.5225, 0.378, 0.6785], ["O", 0.8919, 0.8369, 0.8435], ["O", 0.8251, 0.5455, 0.6689], ["Zr", 0.8557, 0.2371, 0.6035], ["O", 0.4886, 0.9166, 0.7898], ["O", 0.5725, 0.6027, 0.6817], ["O", 0.4083, 0.5451, 0.523], ["O", 0.066, 0.4763, 0.5454], ["Zr", 0.9841, 0.5148, 0.5977], ["O", 0.6345, 0.0529, 0.5122], ["O", 0.4368, 0.7032, 0.7447], ["Zr", 0.4174, 0.5547, 0.899], ["Zr", 0.1062, 0.0411, 0.5717], ["O", 0.1088, 0.4934, 0.6957], ["O", 0.9955, 0.9812, 0.8906], ["Zr", 0.7188, 0.6788, 0.6791], ["O", 0.8376, 0.9355, 0.7291], ["O", 0.3878, 0.3985, 0.864], ["Zr", 0.4405, 0.4685, 0.7324], ["O", 0.2508, 0.7434, 0.6678], ["O", 0.0302, 0.9437, 0.7926], ["O", 0.7813, 0.2781, 0.902], ["Zr", 0.8629, 0.3934, 0.6883], ["Zr", 0.9531, 0.5695, 0.8218], ["O", 0.2875, 0.51, 0.9372], ["Zr", 0.8003, 0.0077, 0.5319], ["O", 0.6603, 0.6073, 0.5014]]}, "structure_after_r2scan": {"lattice_angstrom": [[11.81, 0.0, 0.0], [0.0, 11.81, 0.0], [0.0, 0.0, 31.226]], "sites_fractional": [["In", 0.0264, 0.0296, 0.4649], ["In", 0.2569, 0.2209, 0.4867], ["In", 0.0063, 0.4926, 0.476], ["In", 0.2565, 0.7347, 0.4769], ["In", 0.4874, 0.9744, 0.4717], ["In", 0.766, 0.2873, 0.4747], ["In", 0.5005, 0.5164, 0.4727], ["In", 0.7439, 0.7326, 0.4697], ["P", 0.1317, 0.3569, 0.4311], ["P", 0.3753, 0.1195, 0.4285], ["P", 0.1306, 0.8699, 0.4291], ["P", 0.3757, 0.6293, 0.4216], ["P", 0.617, 0.3777, 0.4242], ["P", 0.8702, 0.1363, 0.4268], ["P", 0.6274, 0.8689, 0.4244], ["P", 0.8867, 0.6244, 0.4259], ["In", 0.004, 0.2549, 0.3786], ["In", 0.2502, 0.9982, 0.3794], ["In", 0.0027, 0.7526, 0.3787], ["In", 0.2446, 0.4932, 0.3815], ["In", 0.4976, 0.2477, 0.3788], ["In", 0.7508, 0.0018, 0.3789], ["In", 0.5007, 0.7496, 0.3763], ["In", 0.7511, 0.5019, 0.3798], ["P", 0.125, 0.125, 0.3309], ["P", 0.375, 0.375, 0.3309], ["P", 0.125, 0.625, 0.3309], ["P", 0.375, 0.875, 0.3309], ["P", 0.625, 0.125, 0.3309], ["P", 0.875, 0.375, 0.3309], ["P", 0.625, 0.625, 0.3309], ["P", 0.875, 0.875, 0.3309], ["In", 0.0, 0.0, 0.2837], ["In", 0.25, 0.25, 0.2837], ["In", 0.0, 0.5, 0.2837], ["In", 0.25, 0.75, 0.2837], ["In", 0.5, 0.0, 0.2837], ["In", 0.75, 0.25, 0.2837], ["In", 0.5, 0.5, 0.2837], ["In", 0.75, 0.75, 0.2837], ["P", 0.125, 0.375, 0.2364], ["P", 0.375, 0.125, 0.2364], ["P", 0.125, 0.875, 0.2364], ["P", 0.375, 0.625, 0.2364], ["P", 0.625, 0.375, 0.2364], ["P", 0.875, 0.125, 0.2364], ["P", 0.625, 0.875, 0.2364], ["P", 0.875, 0.625, 0.2364], ["In", 0.0, 0.25, 0.1891], ["In", 0.25, 0.0, 0.1891], ["In", 0.0, 0.75, 0.1891], ["In", 0.25, 0.5, 0.1891], ["In", 0.5, 0.25, 0.1891], ["In", 0.75, 0.0, 0.1891], ["In", 0.5, 0.75, 0.1891], ["In", 0.75, 0.5, 0.1891], ["P", 0.125, 0.125, 0.1418], ["P", 0.375, 0.375, 0.1418], ["P", 0.125, 0.625, 0.1418], ["P", 0.375, 0.875, 0.1418], ["P", 0.625, 0.125, 0.1418], ["P", 0.875, 0.375, 0.1418], ["P", 0.625, 0.625, 0.1418], ["P", 0.875, 0.875, 0.1418], ["In", 0.0006, 0.9986, 0.0949], ["In", 0.2496, 0.2515, 0.0947], ["In", 0.0068, 0.4962, 0.0954], ["In", 0.2459, 0.7519, 0.0931], ["In", 0.5017, 0.9971, 0.094], ["In", 0.7467, 0.2527, 0.0953], ["In", 0.4966, 0.5047, 0.0942], ["In", 0.746, 0.7536, 0.0932], ["P", 0.129, 0.3738, 0.0432], ["P", 0.3785, 0.1301, 0.0482], ["P", 0.1169, 0.8755, 0.0441], ["P", 0.3686, 0.6253, 0.0444], ["P", 0.6212, 0.3777, 0.0487], ["P", 0.8755, 0.1268, 0.048], ["P", 0.6169, 0.8725, 0.041], ["P", 0.8867, 0.6313, 0.0527], ["In", 0.9805, 0.2649, 0.0011], ["In", 0.2586, 0.9997, 0.005], ["In", 0.9928, 0.7444, 0.9964], ["In", 0.2316, 0.5168, 0.9954], ["In", 0.4984, 0.2541, 0.9995], ["In", 0.7239, 0.032, 0.0039], ["In", 0.4757, 0.7549, 0.9929], ["In", 0.7684, 0.4951, 0.0111], ["O", 0.5228, 0.9072, 0.5909], ["O", 0.6434, 0.1737, 0.9784], ["O", 0.7421, 0.2849, 0.7264], ["Zr", 0.5573, 0.2348, 0.6503], ["Zr", 0.6172, 0.6439, 0.7912], ["O", 0.8864, 0.15, 0.6736], ["Zr", 0.3912, 0.2508, 0.8965], ["O", 0.5831, 0.8474, 0.6837], ["O", 0.8389, 0.4372, 0.4916], ["O", 0.4122, 0.3316, 0.9518], ["Zr", 0.2806, 0.8906, 0.9125], ["Zr", 0.8674, 0.7899, 0.5828], ["Zr", 0.3231, 0.9899, 0.8128], ["O", 0.1016, 0.0289, 0.6386], ["O", 0.843, 0.6232, 0.56], ["O", 0.6185, 0.0713, 0.6809], ["Zr", 0.0561, 0.8588, 0.8475], ["O", 0.7202, 0.3051, 0.6453], ["O", 0.1914, 0.9917, 0.8612], ["O", 0.0012, 0.2307, 0.9352], ["Zr", 0.6843, 0.4025, 0.8627], ["O", 0.2047, 0.3155, 0.7939], ["O", 0.6719, 0.8141, 0.8062], ["O", 0.7448, 0.792, 0.6296], ["O", 0.5007, 0.6653, 0.9366], ["O", 0.3581, 0.8792, 0.9718], ["O", 0.9881, 0.1723, 0.5946], ["O", 0.0262, 0.1812, 0.841], ["O", 0.4224, 0.6852, 0.6114], ["O", 0.1988, 0.0749, 0.7796], ["O", 0.5583, 0.2665, 0.8678], ["O", 0.6866, 0.6251, 0.981], ["O", 0.7347, 0.5635, 0.8237], ["O", 0.1633, 0.5859, 0.4879], ["O", 0.142, 0.562, 0.6065], ["O", 0.0298, 0.8697, 0.5786], ["Zr", 0.6421, 0.947, 0.6299], ["O", 0.2157, 0.2511, 0.8868], ["Zr", 0.1428, 0.7486, 0.6081], ["O", 0.5021, 0.3118, 0.5951], ["O", 0.4792, 0.1196, 0.923], ["O", 0.3966, 0.1396, 0.8334], ["O", 0.2763, 0.5343, 0.7651], ["O", 0.4324, 0.2996, 0.7597], ["O", 0.3448, 0.5525, 0.6775], ["O", 0.2367, 0.3412, 0.5359], ["O", 0.5358, 0.5196, 0.7645], ["Zr", 0.5728, 0.2089, 0.5459], ["O", 0.0297, 0.6809, 0.8589], ["Zr", 0.5132, 0.9692, 0.7302], ["O", 0.2566, 0.3622, 0.7116], ["O", 0.4026, 0.1561, 0.6403], ["O", 0.636, 0.1304, 0.6012], ["Zr", 0.4817, 0.5114, 0.6245], ["Zr", 0.39, 0.7394, 0.6785], ["O", 0.7908, 0.8347, 0.5224], ["Zr", 0.831, 0.8955, 0.9052], ["O", 0.6284, 0.3553, 0.5209], ["O", 0.9217, 0.685, 0.7808], ["O", 0.3997, 0.0846, 0.7505], ["Zr", 0.7706, 0.1027, 0.719], ["Zr", 0.2827, 0.0298, 0.6449], ["O", 0.2702, 0.8922, 0.5994], ["Zr", 0.3912, 0.8089, 0.5687], ["O", 0.2228, 0.8178, 0.8112], ["Zr", 0.1958, 0.4027, 0.8495], ["Zr", 0.6419, 0.1446, 0.9114], ["O", 0.8634, 0.1457, 0.7738], ["O", 0.6718, 0.8, 0.8961], ["O", 0.7907, 0.9685, 0.5913], ["Zr", 0.0959, 0.1192, 0.8979], ["O", 0.7976, 0.5152, 0.9048], ["Zr", 0.1502, 0.6414, 0.9058], ["Zr", 0.2087, 0.4605, 0.6556], ["O", 0.3285, 0.4446, 0.6025], ["O", 0.7195, 0.7008, 0.7417], ["O", 0.1997, 0.04, 0.9439], ["O", 0.3085, 0.7217, 0.9042], ["O", 0.1447, 0.0951, 0.5079], ["Zr", 0.5685, 0.8846, 0.8506], ["O", 0.2482, 0.5781, 0.8506], ["O", 0.3932, 0.8471, 0.5044], ["Zr", 0.1048, 0.4182, 0.7488], ["Zr", 0.322, 0.2659, 0.587], ["O", 0.0656, 0.4859, 0.8062], ["O", 0.9131, 0.4182, 0.7461], ["O", 0.6167, 0.5299, 0.5898], ["Zr", 0.8266, 0.3089, 0.783], ["O", 0.7564, 0.021, 0.9383], ["O", 0.0656, 0.2374, 0.7346], ["O", 0.0569, 0.4619, 0.891], ["Zr", 0.2295, 0.5182, 0.5439], ["O", 0.3814, 0.9258, 0.6847], ["O", 0.95, 0.3597, 0.6428], ["Zr", 0.6707, 0.6369, 0.9206], ["O", 0.9754, 0.6895, 0.618], ["Zr", 0.8333, 0.8288, 0.7804], ["O", 0.1233, 0.8165, 0.9093], ["Zr", 0.9128, 0.3782, 0.9106], ["Zr", 0.0326, 0.1077, 0.786], ["Zr", 0.317, 0.679, 0.7967], ["O", 0.4086, 0.1942, 0.5321], ["O", 0.2374, 0.1142, 0.5855], ["O", 0.1041, 0.6284, 0.9696], ["O", 0.5736, 0.5131, 0.8884], ["O", 0.4683, 0.6753, 0.8323], ["Zr", 0.2737, 0.2086, 0.7457], ["O", 0.8852, 0.3998, 0.9753], ["O", 0.667, 0.321, 0.8043], ["Zr", 0.5286, 0.204, 0.7984], ["O", 0.216, 0.1311, 0.6915], ["Zr", 0.7212, 0.5014, 0.5409], ["O", 0.7755, 0.1911, 0.5393], ["O", 0.6201, 0.0924, 0.7634], ["O", 0.8827, 0.7927, 0.9488], ["O", 0.4055, 0.9187, 0.8693], ["Zr", 0.0615, 0.1875, 0.6616], ["O", 0.8661, 0.3925, 0.8403], ["O", 0.6479, 0.0256, 0.8619], ["O", 0.8322, 0.4013, 0.5778], ["O", 0.177, 0.3003, 0.6324], ["O", 0.941, 0.0212, 0.5234], ["O", 0.2388, 0.7112, 0.5533], ["O", 0.4987, 0.386, 0.675], ["O", 0.8733, 0.8326, 0.8458], ["O", 0.791, 0.5508, 0.6677], ["Zr", 0.832, 0.2437, 0.6006], ["O", 0.4728, 0.911, 0.791], ["O", 0.5437, 0.6192, 0.6749], ["O", 0.387, 0.5369, 0.5219], ["O", 0.0403, 0.4814, 0.5433], ["Zr", 0.9596, 0.5195, 0.5954], ["O", 0.6114, 0.0582, 0.5094], ["O", 0.4008, 0.725, 0.742], ["Zr", 0.4027, 0.5712, 0.8918], ["Zr", 0.0798, 0.0434, 0.57], ["O", 0.0835, 0.5018, 0.6948], ["O", 0.9796, 0.9836, 0.8902], ["Zr", 0.6915, 0.6896, 0.6793], ["O", 0.8017, 0.9406, 0.7316], ["O", 0.368, 0.4052, 0.8633], ["Zr", 0.4102, 0.4594, 0.7298], ["O", 0.2243, 0.7486, 0.6629], ["O", 0.9941, 0.9412, 0.792], ["O", 0.759, 0.2836, 0.902], ["Zr", 0.8299, 0.3981, 0.686], ["Zr", 0.9288, 0.5721, 0.8265], ["O", 0.2728, 0.5186, 0.9316], ["Zr", 0.7746, 0.011, 0.531], ["O", 0.6422, 0.6083, 0.4975]]}, "definitions": "The barrier for holes is the channel's valence edge less the insulator's, and that for electrons is the insulator's conduction edge less the channel's. By our own rule, the glass's valence edge passes over one filled level for every 20 anions, which in oxides usually puts it 0.2 to 0.7 eV under the highest, and with nitrogen can put it further. Its conduction edge passes over up to as many empty levels that are spread over fewer than ten atoms.", "run_times": ["r²SCAN and HSE06 on the channel's crystal in our DFT code (8 atoms): 28 s on 16 vCPUs (AMD EPYC).", "melt, quench and vibrations of the glass with PET-MAD, 6 runs (99 atoms): 888 to 1,535 s each on 4 vCPUs (AMD EPYC, Intel Xeon).", "r²SCAN relaxation of the glass in our DFT code, 6 runs (99 atoms): 70 to 394 s each on 16 vCPUs (AMD EPYC, Intel Xeon).", "levels of the glass in our DFT code, once with HSE06 and twice with dielectric-dependent PBE0, 6 runs (99 atoms): 195 to 486 s each on 16 vCPUs (AMD EPYC, Intel Xeon).", "melt and quench of the insulator on the channel with PET-MAD, 10 runs (238 atoms): 1,164 to 1,743 s each on 16 vCPUs (AMD EPYC).", "r²SCAN relaxation of the stack in our DFT code, 10 runs (238 atoms): 223 to 431 s each on 16 vCPUs (AMD EPYC, Intel Xeon)."]}